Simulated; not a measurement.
{"series": "La in place of the oxide's cation, in a stack of amorphous Ta₂O₅ between TiN(001) electrodes with 5.2 more O per nm², by its depth", "what_changes": "its depth", "about": "These values are gathered from the members' own records, and the series may have further members that aren't given here. A pair of members is compared in the methods that have both. The methods disagree on it if two put it in opposite orders, each by more than any stated margin, and it's otherwise too close to tell if one is within that margin. Signs are counted likewise. A percentage is null where the mean size is within the margin. Agreement between methods doesn't show that they're right.", "quantities": [{"quantity": "the formation energy at the electrode's Fermi level, with atoms from their elements, in eV", "methods_and_checks": ["Plane-wave PAW DFT, with waves that fade out about a cutoff of 510 eV and end at 561, a shifted 2×2×1 k-mesh and 0.2 eV of Gaussian smearing, extrapolated to none. The meta-GGA r²SCAN relaxed all the atoms, and so did the screened hybrid HSE06 for a defect that was put over 3.5 Å into the oxide. The other values, with the meta-GGA LAK's and the GGA PBEsol's, are single points on r²SCAN's structures. Each functional's last run had a search for lower electronic states, and a free spin unless a note says otherwise. A hybrid gives the oxide the widest gap of these, and is the least suited to the metal. Against 10 measured barriers for electrons, in stacks with stoichiometric interfaces, HSE06 was 1.34 eV off on average (42% of their size), mostly too low. That failed our check, as it did no better between like cases than predicting no change. Against 8 measured barriers for electrons, in stacks with oxidised interfaces, HSE06 was 0.80 eV off on average (25% of their size), mostly too low. That failed our check, as it did no better between like cases than predicting no change. A defect's shift of the barrier had the measured sign in 9 of 9 cases in HSE06, as a median over sites, though 7 of those medians were under 0.1 eV. No formation energy or size of a shift was checked. The members also differ in their sites' own bonding. The cell is neutral, so any charge on the defect comes from the electrodes, whose Fermi level sets it. Every value is for this cell's 8.6 × 10¹³ defects per cm², with no correction to a lone defect. Inside the oxide that density favours smaller charges, lowers a positive defect's levels and raises a negative one's. No value has vibrations or temperature."], "members": [{"member": "2.9 Å from the electrode's outer plane at interface 1, where Ta168 had six O and one N", "note": "In r²SCAN the bonding also changed over 5 Å from the defect (Ta162–O233, O173–Ta238, O161–Ta253 and O197–Ta231), which is particular to this model, and the bands' shifts include that dipole. Atoms there moved by up to 0.9 Å, so in another cell the energy could differ by half an eV or more. The barrier's shift is this form's, and not the defect's in general. In r²SCAN another form, in which no atom has left its site, is 0.32 eV higher, and at this cell's density shifts it by +0.41 eV instead of +0.03.", "HSE06": -1.71, "LAK": -1.57, "r²SCAN": -1.56, "PBEsol": -1.34}, {"member": "10.3 Å from the electrode's outer plane at interface 1, in the amorphous Ta₂O₅, where Ta160 had seven O", "note": "Its charge state is −2 in HSE06, LAK and r²SCAN. In HSE06 and r²SCAN the bonding also changed over 5 Å from the defect (Ta162–O233, O145–Ta180, O197–Ta231 and O200–Ta254), which is particular to this model, and the bands' shifts include that dipole. Atoms there moved by up to 0.8 Å, so in another cell the energy could differ by half an eV or more. By a continuum model that is good to about a factor of two, with a charge of −2 its periodic copies raise the formation energy by roughly 0.2 eV, against a lone defect's between the same electrodes.", "HSE06": -1.09, "LAK": -0.58, "r²SCAN": -0.7}], "agreement": {"margin": 0.05, "all methods": {"on_each_member's_sign": {"agree": 2, "disagree": 0}, "on_each_pair's_order": {"agree": 1, "disagree": 0}}, "LAK against HSE06": {"on_each_member's_sign": {"agree": 2, "disagree": 0}, "on_each_pair's_order": {"agree": 1, "disagree": 0}, "mean_difference": 0.325, "mean_absolute_difference_as_percent_of_the_mean_size": 23.2, "mean_absolute_difference_in_changes_between_members_as_percent_of_their_mean_size": 59.7}, "r²SCAN against HSE06": {"on_each_member's_sign": {"agree": 2, "disagree": 0}, "on_each_pair's_order": {"agree": 1, "disagree": 0}, "mean_difference": 0.27, "mean_absolute_difference_as_percent_of_the_mean_size": 19.3, "mean_absolute_difference_in_changes_between_members_as_percent_of_their_mean_size": 38.7}}}]}